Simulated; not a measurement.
{"formula": "Rb2AcNp2O7", "space_group": "I4/mmm", "property": "a calculation that gave no result", "of": {"calculation": "relaxation and ground state"}, "method": {"name": "r²SCAN", "program": "dft"}, "structure": {"left_out_as_possibly_compressed": true, "relaxed_in": null, "starting_structure": "a calculated one from the Alexandria database"}, "notes_on_the_results": {"notes": ["The electrons settled in another state when the bands were calculated."]}, "run_times": {"relaxation_and_ground_state": ["The learned potential PET-OMat, first guess at the structure, which DFT may not use (12 atoms): 9 s on 4 vCPUs (Intel Xeon).", "r²SCAN single point, 13 runs: from 20 s (12 atoms, 100 k-points, light settings) to 70 s (12 atoms, 64 k-points, spin-polarised, light settings) on 4 vCPUs (Intel Xeon), summing to 11 min.", "r²SCAN single point, 18 runs (spin-polarised): from 18 s (24 atoms, 64 k-points, light settings) to 3.0 min (24 atoms, 240 k-points) on 16 vCPUs (Intel Xeon), summing to 20 min.", "r²SCAN single point, 2 runs (24 atoms, 240 k-points, spin-polarised): 8.2 to 14 min each on 32 vCPUs (Intel Xeon).", "r²SCAN relaxation, 9 runs (spin-polarised): from 88 s (12 atoms, 243 k-points, 7 steps) to 41 min (24 atoms, 240 k-points, 7 steps) on 16 vCPUs (Intel Xeon), summing to 1.9 h.", "r²SCAN single point with band energies, 5 runs (24 atoms, 240 k-points, bands at 181 k-points, spin-polarised): 6.0 to 18 min each on 32 vCPUs (Intel Xeon), summing to 60 min.", "Together these used 80 vCPU-hours."]}}